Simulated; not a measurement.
{"formula": "Mo5Ge3", "space_group": "I4/mcm", "property": "surface energy and work function", "of": {"face": "(1 1 0)", "termination": "half a plane of Ge, with 2 Mo at 1.06 Å beneath it as cut"}, "method": {"name": "r²SCAN on a slab", "program": "dft", "known_error": "In our r²SCAN tests, work functions were 0.2 eV too low on average and up to 0.7 (37 faces of 16 crystals), and five elements' mean surface energies within 21% of measurement; compounds' are untested."}, "notes": ["The surface stress is rough: in our test on one face of a metal, it went from 0.8 to 1.9 N/m with the mesh and the thickness.", "The cut leaves half of one plane on each side, and a face that ends in a whole plane can have very different values.", "The cut breaks 34.8 Mo–Ge (2.58 to 2.69 Å), 23.2 Mo–Mo (3.26 to 3.38 Å) and 2.9 Ge–Ge (2.48 Å) bonds per nm², for the two new faces together.", "The slab is bare and stoichiometric. A learned potential (PET-OMat) chose its cut and starting positions, from which r²SCAN relaxed it. A reconstruction may have been missed, and no other thickness was tried."], "structure": {"cell": {"a": 9.847, "c": 4.958}, "sites": [["Mo", "4b", 0, 0.5, 0.25], ["Mo", "16k", 0.0775, 0.23, 0], ["Ge", "4a", 0, 0, 0.25], ["Ge", "8h", 0.1678, 0.6678, 0]], "relaxed_in": "r²SCAN", "starting_structure": "a calculated one from the Materials Project", "slab": {"atoms": 64, "thickness_A": 13.9, "surface_cell": {"a": 7.39, "b": 9.92, "gamma": 109.6}}}, "values": {"surface_energy_J_per_m2": 1.72, "work_function_eV": 4.74, "tensile_surface_stress_averaged_over_directions_N_per_m": 3.0, "outer_atoms_move_out_from_slab_middle_A": {"Ge": -0.1}}, "ground_state": {"method": "r²SCAN", "program": "dft", "energy_above_hull_meV_per_atom": 47, "magnetic_order": "none"}, "notes_on_the_results": {"notes": ["Another cut of this face gives 1.87 J/m², as the mean of its two sides."]}, "run_times": {"this_property": ["The learned potential PET-OMat, first guess at the structure, which DFT may not use (16 atoms): 9 s on 4 vCPUs (AMD EPYC).", "The learned potential PET-OMat, screening and relaxations of candidate slabs, 3 runs (at most 112 atoms): from 53 s (1 face) to 3.9 min (12 faces) on 16 vCPUs (AMD EPYC), summing to 5.8 min.", "r²SCAN relaxation in a fixed cell, 3 runs (cell with vacuum): from 48 s (48 atoms, 25 k-points, 6 steps) to 76 s (32 atoms, 64 k-points, 6 steps) on 16 vCPUs, summing to 3.2 min.", "r²SCAN relaxation in a fixed cell (64 atoms, 20 k-points, cell with vacuum, 6 steps): 5 s on one H100 GPU.", "r²SCAN single point, 4 runs: from 2.0 min (16 atoms, 960 k-points) to 6.7 min (48 atoms, 66 k-points, cell with vacuum) on 4 vCPUs, summing to 14 min.", "r²SCAN single point, 2 runs (cell with vacuum): 4 s (32 atoms, 121 k-points) and 6 s (64 atoms, 48 k-points) on one H100 GPU.", "r²SCAN single point, 2 runs: 2.1 min (32 atoms, 480 k-points) and 3.2 min (48 atoms, 64 k-points, cell with vacuum) on 16 vCPUs.", "Together these used 4.7 vCPU-hours and 15 s of an H100.", "These runs were for 4 cuts of its faces together."]}}